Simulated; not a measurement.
{"formula": "K2ThBr6", "space_group": "P2_1/c", "property": "band gap", "method": {"name": "HSE06, without phonons or spin–orbit coupling, but for the values that name the coupling", "program": "dft"}, "notes": ["The change that spin–orbit coupling makes to the gap is from HSE06 made self-consistent with it.", "Coordinates of k are in the reciprocal axes of the conventional cell."], "caution": "The crystal's structure or ground state is in some doubt; see the notes after the results.", "values": {"band_gap_eV": 5.57, "gap_type": "direct", "valence_top_at": "zone-boundary point k = (0.5, 0, 0)", "conduction_bottom_at": "zone-boundary point k = (0.5, 0, 0)", "least_direct_gap_eV": 5.57, "band_gap_with_spin_orbit_eV": 5.46, "gap_type_with_spin_orbit": "indirect, but nearly direct", "least_direct_gap_with_spin_orbit_eV": 5.47}, "structure": {"cell": {"a": 7.381, "b": 8.23, "c": 12.637, "beta": 123.52}, "sites": [["K", "4e", 0.283, 0.0926, 0.7487], ["Th", "2a", 0, 0, 0], ["Br", "4e", 0.1511, 0.0272, 0.2596], ["Br", "4e", 0.2273, 0.7013, 0.051], ["Br", "4e", 0.3709, 0.1796, 0.0525]], "relaxed_in": "r²SCAN+rVV10", "starting_structure": "a calculated one from the Alexandria database"}, "ground_state": {"method": "r²SCAN+rVV10", "program": "dft", "energy_above_hull_meV_per_atom": 0, "band_gap_eV": 4.54, "band_gap_with_spin_orbit_eV": 4.44, "magnetic_order": "none"}, "notes_on_the_results": {"notes": ["The valence bands are as high at a point near k = (0.5, 0.28, 0), to within 0.01 eV.", "The remaining notes are on the crystal's structure and ground state.", "The crystal's relaxation moved far from the starting structure."], "on_the_method": {"known_error": "In our tests on ten ionic halides to which it gave 4 to 6 eV, HSE06 was 1.1 to 2.6 eV narrower than the measured band gap."}}, "run_times": {"this_property": ["HSE06 single point with band energies, 2 runs (18 atoms): 33 s (12 k-points, bands at 9 k-points) and 39 s (8 k-points, bands at 4 k-points) on 16 vCPUs (Intel Xeon).", "HSE06+SOC single point with band energies (18 atoms, 8 k-points, bands at 4 k-points): 2.0 min on 32 vCPUs (Intel Xeon).", "Together these used 83 vCPU-minutes."]}}